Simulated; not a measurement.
{"formula": "NaCaBe2(BO3)2F", "space_group": "Cc", "property": "electric field gradients and quadrupole couplings", "method": {"name": "r²SCAN", "program": "dft", "known_error": "In our tests on 74 crystals, 83 quadrupole couplings of various elements lay typically 10% from the measured ones, and within 25% four times in five, though small ones can be far off."}, "notes": ["The gradients are for atoms at rest. Vzz is the tensor's principal value of largest size. A coupling is the size of eQVzz/h, for the isotope's tabulated quadrupole moment Q (Stone, IAEA, INDC(NDS)-0833, 2021). A site's number counts its element's sites in the structure's order.", "The remaining notes are on the crystal's structure and ground state.", "The gap in r²SCAN is typically 20 to 30% too narrow, by our tests."], "caution": "Some of these results are doubtful; see the notes after them.", "values": {"sites": {"Na": {"Vzz_1e21_V_per_m2": -1.16, "asymmetry": 0.6, "isotope": "23Na", "quadrupole_coupling_size_MHz": 2.92, "highest_NQR_line_MHz": 1.55}, "Ca": {"Vzz_1e21_V_per_m2": -3.13, "asymmetry": 0.25, "isotope": "43Ca", "quadrupole_coupling_size_MHz": 3.09, "highest_NQR_line_MHz": 0.658}, "Be1": {"Vzz_1e21_V_per_m2": 0.49, "asymmetry": 0.14, "isotope": "9Be", "quadrupole_coupling_size_MHz": 0.629, "highest_NQR_line_MHz": 0.316}, "Be2": {"Vzz_1e21_V_per_m2": 0.49, "asymmetry": 0.24, "isotope": "9Be", "quadrupole_coupling_size_MHz": 0.63, "highest_NQR_line_MHz": 0.318}, "B1": {"Vzz_1e21_V_per_m2": 2.71, "asymmetry": 0.01, "Vzz_axis": "at 88° to its shortest bond (to O)", "isotope": "11B", "quadrupole_coupling_size_MHz": 2.66, "highest_NQR_line_MHz": 1.33}, "B2": {"Vzz_1e21_V_per_m2": 2.7, "asymmetry": 0.04, "Vzz_axis": "at 89° to its shortest bond (to O)", "isotope": "11B", "quadrupole_coupling_size_MHz": 2.65, "highest_NQR_line_MHz": 1.32}, "O1": {"Vzz_1e21_V_per_m2": -6.17, "asymmetry": 1.0, "isotope": "17O", "quadrupole_coupling_size_MHz": 3.82, "highest_NQR_line_MHz": 1.01}, "O2": {"Vzz_1e21_V_per_m2": 6.13, "asymmetry": 0.84, "isotope": "17O", "quadrupole_coupling_size_MHz": 3.8, "highest_NQR_line_MHz": 1.03}, "O3": {"Vzz_1e21_V_per_m2": 6.14, "asymmetry": 0.87, "isotope": "17O", "quadrupole_coupling_size_MHz": 3.8, "highest_NQR_line_MHz": 1.03}, "O4": {"Vzz_1e21_V_per_m2": 6.37, "asymmetry": 0.96, "isotope": "17O", "quadrupole_coupling_size_MHz": 3.94, "highest_NQR_line_MHz": 1.05}, "O5": {"Vzz_1e21_V_per_m2": 6.34, "asymmetry": 0.83, "isotope": "17O", "quadrupole_coupling_size_MHz": 3.93, "highest_NQR_line_MHz": 1.07}, "O6": {"Vzz_1e21_V_per_m2": -5.99, "asymmetry": 0.96, "isotope": "17O", "quadrupole_coupling_size_MHz": 3.71, "highest_NQR_line_MHz": 0.987}, "F": {"Vzz_1e21_V_per_m2": 7.74, "asymmetry": 0.02}}}, "structure": {"cell": {"a": 4.625, "b": 8.007, "c": 14.153, "beta": 89.69}, "sites": [["Na", "4a", 0, 0.005, 0], ["Ca", "4a", 0.0119, 0.01, 0.2511], ["Be", "4a", 0.0072, 0.3189, 0.1135], ["Be", "4a", 0.0354, 0.3399, 0.8892], ["B", "4a", 0.0266, 0.3188, 0.3625], ["B", "4a", 0.4896, 0.1529, 0.1399], ["O", "4a", 0.1464, 0.4749, 0.3672], ["O", "4a", 0.1956, 0.1797, 0.3771], ["O", "4a", 0.2407, 0.2035, 0.8386], ["O", "4a", 0.2811, 0.3303, 0.6271], ["O", "4a", 0.3101, 0.2829, 0.1664], ["O", "4a", 0.3665, -0.0032, 0.1314], ["F", "4a", 0.1085, 0.3078, 0.0018]], "relaxed_in": "r²SCAN", "starting_structure": "a measured one from the Crystallography Open Database"}, "ground_state": {"method": "r²SCAN", "program": "dft", "energy_above_hull_meV_per_atom": 13, "magnetic_order": "none"}, "notes_on_the_results": {"notes": ["By Löwdin's projections, B1's p orbital along the axis of Vzz holds 0.53 electrons, and the two across it 0.64 each on average; B2's p orbital along the axis of Vzz holds 0.53 electrons, and the two across it 0.64 each on average. These counts move charge from anions to cations, so they compare only between sites with like neighbours, and to about 0.03 electron. In our tests an imbalance of under 0.2 electron followed the gradient poorly.", "Where the asymmetry is near 1, Vzz's sign and axis say little."]}, "run_times": {"this_property": ["r²SCAN single point with electric field gradients (26 atoms, 144 k-points): 10 s on 16 vCPUs (AMD EPYC).", "r²SCAN single point (26 atoms, 144 k-points): 14 s on 16 vCPUs (AMD EPYC).", "Together these used 6.4 vCPU-minutes."]}}